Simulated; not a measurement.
{"formula": "NiF2", "space_group": "P4_2/mnm", "property": "sound speeds, the Debye temperature, and rough estimates of the thermal conductivity", "method": {"name": "Christoffel's equation for sound, starting from the crystal as relaxed in r²SCAN", "program": "dft", "run_in": "r²SCAN", "by_quantity": ["Debye temperature, longitudinal speed of sound, transverse speed of sound: r²SCAN, from the elastic constants"], "in_general": "The elastic constants, from strained cells in the ground state's own method, give the speeds and the Debye temperature. Cahill's model gives the conductivity of a glass, and Slack's formula a rough one for the crystal, with no scattering calculated and the anharmonicity guessed from Poisson's ratio. In our test on 51 measured crystals, with r²SCAN's elastic constants, Slack's was typically off by a factor of 2.6, either way. The ground state's own program gives the stresses. Our own scripts fit the elastic constants to them, and apply the published formulas."}, "values": {"longitudinal_sound_speed_of_a_polycrystal_in_km/s": 6.16, "shear_sound_speed_of_a_polycrystal_in_km/s": 2.97, "Debye_mean_of_the_sound_speeds_in_km/s": 3.25, "highest_sound_speed_in_any_direction_in_km/s": 7.0, "lowest_sound_speed_in_any_direction_in_km/s": 1.68, "acoustic_impedance_of_a_polycrystal_in_MRayl": 29.9, "Debye_temperature_from_the_elastic_constants_in_K": 435, "least_lattice_thermal_conductivity_at_300_K_by_Cahill's_model_in_W/(m_K)": 1.14, "lattice_thermal_conductivity_at_300_K_by_Slack's_formula_in_W/(m_K)": 4.0}, "structure": {"cell": {"a": 4.649, "c": 3.061}, "sites": [["Ni", "2a", 0, 0, 0], ["F", "4f", 0.3029, 0.3029, 0]], "relaxed_in": "r²SCAN", "starting_structure": "a measured one from the Crystallography Open Database"}, "notes_on_the_results": {"notes": ["Sound, from the elastic constants by the DFT code's r²SCAN: in a polycrystal 6.16 km/s lengthwise and 2.97 in shear, from a bulk modulus of 127 GPa, a shear modulus of 42.9 GPa and a density of 4.85 g/cm³. Its acoustic impedance is 29.9 MRayl.", "The three waves' speeds in km/s are 5.52, 4.62 and 3.03 along a; 6.78, 3.03 and 3.03 along c. Over all directions they range from 1.68 to 7.00.", "Debye temperature: 435 K, from a mean speed of 3.25 km/s, which is over the single crystal's directions and weights the slowest waves most.", "Cahill's model gives 1.14 W/(m K) at 300 K for the conductivity that its lattice would have as a glass, which is roughly the least that it could have.", "Slack's formula gives 4 W/(m K) at 300 K, for 6 atoms in the primitive cell and a Grüneisen parameter of 2.12, which is only guessed from Poisson's ratio, 0.35. No scattering of phonons was calculated."]}, "run_times": {"this_calculation": ["r²SCAN relaxation in a fixed cell for the elastic constants, 2 runs (6 atoms, 300 k-points, spin-polarised): 37 s (4 steps) and 77 s (5 steps) on 16 vCPUs (Intel Xeon).", "r²SCAN relaxation in a fixed cell for the elastic constants, 3 runs (6 atoms, 300 k-points, spin-polarised): from 16 s (1 step) to 38 s (4 steps) on 4 vCPUs (Intel Xeon), summing to 87 s.", "Together these used 36 vCPU-minutes."]}}